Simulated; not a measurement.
{"formula": "Sc5HfAl6", "space_group": "Immm", "property": "plasma frequency and Fermi velocity", "method": {"name": "r²SCAN", "program": "The DFT code and BoltzTraP2 26.3.1", "known_error": "In our tests on 28 metals, its plasma frequencies missed the measured ones by 13% in the median and were mostly too high, most of all in the magnets Fe and FeSn, at 1.7 and 2.6 times the measured."}, "notes": ["BoltzTraP2 interpolated the bands from 2800 irreducible k-points. The sums over the Fermi surface are at 300 K, without spin–orbit coupling. The plasma frequency is Drude's, unscreened. All electrons are taken to have one mean free path λ, which isn't calculated. Correlations that make electrons heavier are left out."], "values": {"plasma_frequency_eV": 3.02, "rms_fermi_velocity_1e5_m_per_s": 3.87, "resistivity_times_mean_free_path_1e-16_ohm_m2": 22.9, "lowest_plasma_frequency_eV": 2.75, "highest_plasma_frequency_eV": 3.18, "resistivity_times_mean_free_path_along_best_axis_1e-16_ohm_m2": 21.2, "resistivity_times_mean_free_path_along_worst_axis_1e-16_ohm_m2": 26.9}, "structure": {"cell": {"a": 4.75, "b": 6.742, "c": 14.228}, "sites": [["Sc", "2a", 0, 0, 0], ["Sc", "4i", 0, 0, 0.3355], ["Sc", "4j", 0.5, 0, 0.1683], ["Hf", "2d", 0.5, 0, 0.5], ["Al", "4h", 0, 0.2502, 0.5], ["Al", "8l", 0, 0.249, 0.1662]], "relaxed_in": "r²SCAN", "starting_structure": "a calculated one from the Alexandria database"}, "ground_state": {"method": "r²SCAN", "program": "dft", "energy_above_hull_meV_per_atom": 47, "magnetic_order": "none"}, "notes_on_the_results": {"notes": ["The plasma frequency is 3.18 eV along a, 3.10 along b and 2.75 along c, with a root mean square of 3.02. On their own k-mesh, these sums have 0.44 states per eV and atom at the Fermi level.", "The resistivity times λ is 21.2 × 10⁻¹⁶ Ω m² along a, 21.6 along b and 26.9 along c, with a harmonic mean of 22.9."]}, "run_times": {"this_property": ["r²SCAN single point with band energies, 10 runs (12 atoms, 192 k-points): from 7 s (bands at 65 k-points) to 35 s (bands at 1,400 k-points) on 16 vCPUs (AMD EPYC), summing to 3.4 min.", "BoltzTraP2, band interpolation and Boltzmann transport, 5 runs (12 atoms, 8 bands): from 3 s (65 irreducible k-points) to 50 s (2,800 irreducible k-points) on 4 vCPUs (AMD EPYC), summing to 69 s.", "Together these used 58 vCPU-minutes."]}}